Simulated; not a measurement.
{"formula": "SrCaPdSi3", "space_group": "Fmmm", "property": "electric field gradients and quadrupole couplings", "method": {"name": "r²SCAN", "program": "our DFT code", "known_error": "In our tests on 74 crystals, 83 quadrupole couplings of various elements lay typically 10% from the measured ones, and within 25% four times in five, though small ones can be far off."}, "notes": ["The gradients are for atoms at rest. Vzz is the tensor's principal value of largest size. A coupling is the size of eQVzz/h, for the isotope's tabulated quadrupole moment Q (Stone, IAEA, INDC(NDS)-0833, 2021). A site's number counts its element's sites in the structure's order.", "The gradient at Pd is what is left of large parts that cancel. In our repeats of gradients over 0.3 × 10²¹ V/m² that passed our other checks, our DFT code's and VASP's sizes differed by over a quarter at 3 of 36 sites of Pd and 12 of 55 of Pt."], "caution": "Some of these results are doubtful; see the notes after them.", "structure": {"cell": {"a": 8.276, "b": 8.977, "c": 14.245}, "sites": [["Sr", "8h", 0, 0.2465, 0], ["Ca", "8f", 0.25, 0.25, 0.25], ["Pd", "8i", 0, 0, 0.1681], ["Si", "8i", 0, 0, 0.3334], ["Si", "16n", 0.2479, 0, 0.4152]], "relaxed_in": "r²SCAN", "starting_structure": "a calculated one from the Open Quantum Materials Database"}, "values": {"sites": {"Sr": {"Vzz_1e21_V_per_m2": -2.09, "asymmetry": 0.58, "isotope": "87Sr", "quadrupole_coupling_size_MHz": 15.4, "highest_NQR_line_MHz": 2.49}, "Ca": {"Vzz_1e21_V_per_m2": -1.04, "asymmetry": 0.46, "Vzz_axis": "along b", "isotope": "43Ca", "quadrupole_coupling_size_MHz": 1.02, "highest_NQR_line_MHz": 0.214}, "Pd": {"Vzz_1e21_V_per_m2": 13.9, "asymmetry": 0.1, "isotope": "105Pd", "quadrupole_coupling_size_MHz": 222, "highest_NQR_line_MHz": 66.3}, "Si1": {"Vzz_1e21_V_per_m2": -2.51, "asymmetry": 0.42}, "Si2": {"Vzz_1e21_V_per_m2": -2.17, "asymmetry": 0.34}}}, "ground_state": {"method": "r²SCAN", "program": "our DFT code", "energy_above_hull_meV_per_atom": 14, "magnetic_order": "none"}, "notes_on_the_results": {"notes": ["At Sr, Pd, Si1 and Si2, a coarser mesh of k-points may change the gradient by up to a quarter, or by 0.04 × 10²¹ V/m² where it is small."]}, "run_times": {"this_property": ["Our DFT code, r²SCAN single point with electric field gradients, 2 runs (12 atoms): 7 s (360 k-points) and 13 s (768 k-points) on 16 vCPUs (AMD EPYC)."]}}